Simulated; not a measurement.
{"formula": "CdCN3H6I3", "space_group": "Cc", "property": "band gap", "method": {"name": "HSE06, without phonons or spin–orbit coupling, but for the values that name the coupling", "program": "dft", "known_error": "In our tests on 150 semiconductors to which it gave 1 to 4 eV, HSE06 missed the measured gap by 0.3 eV on average, and was up to about 1 eV too narrow in ionic ones."}, "notes": ["The change that spin–orbit coupling makes to the gap is from HSE06 made self-consistent with it.", "In our tests on 16 gaps under 4 eV, HSE06 with the coupling was 0.2 eV narrower than measured on average, and it can be 1 eV narrower in an ionic crystal."], "structure": {"cell": {"a": 8.247, "b": 16.188, "c": 8.092, "beta": 106.2}, "sites": [["Cd", "4a", 0, 0.0463, 0], ["C", "4a", 0.0376, 0.3182, 0.5825], ["N", "4a", 0.0177, 0.355, 0.431], ["N", "4a", 0.0175, 0.3611, 0.7153], ["N", "4a", 0.082, 0.2391, 0.6022], ["H", "4a", 0.0162, 0.331, 0.8244], ["H", "4a", 0.0224, 0.3215, 0.327], ["H", "4a", 0.0939, 0.2109, 0.7161], ["H", "4a", 0.11, 0.2065, 0.5075], ["H", "4a", 0.4624, 0.0825, 0.1946], ["H", "4a", 0.4701, 0.0871, 0.9118], ["I", "4a", 0.0559, 0.2121, 0.0782], ["I", "4a", 0.2828, 0.0477, 0.5056], ["I", "4a", 0.295, 0.4504, 0.1498]], "relaxed_in": "r²SCAN+rVV10", "starting_structure": "a calculated one from the Materials Project"}, "values": {"band_gap_eV": 3.81, "gap_type": "direct", "valence_top_at": "Γ", "conduction_bottom_at": "Γ", "least_direct_gap_eV": 3.81, "band_gap_with_spin_orbit_eV": 3.53, "least_direct_gap_with_spin_orbit_eV": 3.53}, "ground_state": {"method": "r²SCAN+rVV10", "program": "dft", "energy_above_hull_meV_per_atom": 14, "band_gap_eV": 3.24, "band_gap_with_spin_orbit_eV": 3.0, "magnetic_order": "none"}, "run_times": {"this_property": ["HSE06 single point with band energies, 2 runs (28 atoms): 28 s (8 k-points, bands at 1 k-point) and 51 s (12 k-points, bands at 3 k-points) on 16 vCPUs (AMD EPYC).", "HSE06+SOC single point with band energies (28 atoms, 8 k-points, bands at 1 k-point): 3.1 min on 32 vCPUs (AMD EPYC).", "Together these used 2.0 vCPU-hours."]}}